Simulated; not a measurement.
{"material": "amorphous SiO₂/largely crystalline HfO₂ with an oxide layer of 75% Dy and 25% Sn", "family": "dipole layers between amorphous silica and largely crystalline hafnia", "design": {"dopant": "Dy", "codopant": "Sn", "share": 25}, "added_cations_1e14_per_cm2": {"Dy": 5.44, "Sn": 1.81}, "method": "Learned potentials made this structure. NEP89 quenched the two films, and PET-MAD relaxed them, and then, with every mass set to 25 u, melted the middle of the stack at 5000 K, held it at 3200 K for 4.5 ps, cooled it to 1400 K in 9 ps and then to 100 K, and relaxed it. r²SCAN in our DFT code at 500 eV (PAW, Γ point, dipole correction) then relaxed it for up to 12 steps, towards 0.12 eV/Å. Atoms tagged 0 stayed where the potentials put them, and those tagged 2 moved as one body. The undoped stacks' and crystalline oxides' values were calculated beforehand in our DFT code, with the same PAW files. A threshold shift is the vacuum step of a blank, which is the same stack with a layer of HfO₂, less this stack's. The learned potential is poor for open 4f shells, so it melted Y in place of Dy, and only the DFT relaxation tells the two apart. There Dy is trivalent, with its 4f electrons held in the core, so their levels are left out of the gap.", "check_against_measurements": "This method missed its check: for six elements, differences between mean shifts were 0.32 V off, where 0.25 was allowed and predicting no change gives 0.44. That supports a large change's direction, and not its size. The other quantities are unchecked. Measured with Dy alone, in other stacks: about −0.25 V from a 1 nm cap, of which an unknown share reached the interface (Van Elshocht et al., Journal of Vacuum Science and Technology B 27, 209, 2009). No measured shift was compared for Sn.", "limits": "There is no silicon channel, gate metal or fixed charge, and the layer was put at the interface by hand. The potentials have no explicit long-range electrostatics. PET-MAD's energies favour large dipoles more than r²SCAN's do, so it probably exaggerates differences between layers. The slab's free faces can set its gap. The melt's height is fixed by an assumed volume for each oxide, which the added thickness mostly repeats.", "note": "This is one small glass. Its step scatters from glass to glass by 0.6 to 1.2 V, depending on the layer, so only the mean of many is a prediction. A state's shares are as our DFT code divides it among the atoms, and another division would give other shares.", "caution": "Some of these results are doubtful; see the notes after them.", "zero_of_the_shifts": "The blank only adds HfO₂ to HfO₂, which should shift nothing, yet its vacuum step lies 0.26 ± 0.05 V from that of the stack with no layer, for an unknown cause. So the zero of these shifts is unsure by about that much, and those from the blank were mostly more negative than the measured ones. This layer's mean shift is negative from the blank and positive from the stack with no layer, so the calculation doesn't show which way it moves a threshold.", "threshold_shift_of_all_cells_V": {"mean": -0.245, "standard_error": 0.073, "cells": 123, "mean_from_the_stack_with_no_layer": 0.01}, "r2SCAN": {"vacuum_step_hafnia_less_silica_eV": -2.072, "slab_gap_eV": 2.691, "highest_filled_state_shares": {"O": 0.95, "Si": 0.04, "Hf": 0.0, "Dy": 0.02, "Sn": 0.0}, "lowest_empty_state_shares": {"O": 0.91, "Si": 0.0, "Hf": 0.01, "Dy": 0.07, "Sn": 0.0}, "threshold_shift_V": 1.325, "largest_force_left_eV_per_angstrom": 1.938, "dopants": {"Dy": {"effective_coordination_number": 5.18, "oxygen_bond_angstrom": 2.247, "share_of_its_oxygens_on_Si": 0.27, "share_of_its_oxygens_on_Hf": 0.73}, "Sn": {"effective_coordination_number": 3.81, "oxygen_bond_angstrom": 2.043, "share_of_its_oxygens_on_Si": 0.25, "share_of_its_oxygens_on_Hf": 0.75}}, "Si_O_Si_bridges": 41, "oxygens_on_one_Si": 14, "O_O_bonds": 1}, "structure_from_the_learned_potentials": {"cell_angstrom": [10.5, 10.5, 29.0], "elements": "O Si Si O Si Si O O O O O O O O Si Si O Si O O Si O Si O O O O O O O O O Si Si Si Si O Si O O O O O O O O O Si Si Si O O Si O Si Si Si O O Si O Si O O O O O O O O Si O O O O Hf O Hf Hf O O Hf O O Hf O O O O O O O O O Hf O O O O Hf Hf O Hf Hf Hf O O Hf O Hf O O Hf Hf Hf O Hf O Hf Hf O Hf O O O O O O O O O O O O Hf O O Hf O O Hf Hf O O O O O O Dy Sn O O Dy O O O Dy O Dy Dy O O Dy O Sn", "tags": "001111010100100111101010100001111000001110011111100001000101111000001001212112212111211222221112121212211222212222211212111111122121111222211212111111111111111111111", "positions_angstrom": [[3.792, 8.636, 7.548], [7.759, 6.128, 5.816], [9.407, 1.273, 9.35], [4.173, 10.428, 15.347], [0.044, 8.761, 8.851], [1.386, 2.936, 10.463], [2.529, 9.743, 5.619], [3.912, 5.28, 9.73], [0.84, 8.974, 7.423], [9.578, 7.442, 8.756], [9.82, 1.981, 7.951], [0.315, 0.647, 5.931], [1.085, 8.45, 10.029], [5.934, 2.507, 5.525], [5.158, 8.145, 8.29], [3.26, 0.798, 14.373], [7.943, 6.736, 11.522], [3.162, 1.295, 8.905], [2.501, 2.735, 9.288], [5.305, 6.587, 7.907], [7.138, 0.624, 13.44], [7.894, 6.068, 7.426], [2.888, 5.298, 11.02], [7.062, 10.428, 5.479], [3.678, 4.578, 12.22], [6.581, 5.103, 5.367], [7.075, 1.338, 7.677], [5.059, 8.904, 5.242], [7.426, 7.683, 5.406], [5.403, 8.38, 9.865], [3.595, 0.368, 12.786], [5.522, 2.042, 10.415], [8.076, 5.107, 11.285], [0.003, 4.905, 5.954], [1.467, 10.311, 6.704], [2.9, 5.617, 5.748], [6.392, 8.9, 7.547], [5.436, 4.038, 5.833], [1.509, 4.721, 15.267], [1.032, 10.436, 12.214], [6.907, 9.91, 12.399], [0.161, 3.307, 5.801], [8.515, 2.015, 5.628], [6.675, 4.408, 11.621], [2.163, 2.215, 11.712], [7.848, 1.416, 9.83], [10.464, 2.135, 10.314], [9.095, 2.961, 13.222], [6.249, 1.545, 9.087], [7.073, 1.446, 6.059], [10.377, 5.223, 7.553], [4.625, 1.343, 8.257], [3.629, 8.592, 5.913], [8.705, 5.046, 9.725], [6.535, 8.962, 5.908], [9.963, 1.967, 6.331], [4.356, 5.309, 8.172], [1.446, 4.546, 10.692], [9.2, 5.596, 5.233], [0.463, 0.654, 13.654], [2.966, 0.264, 10.186], [2.452, 0.618, 11.672], [9.743, 10.163, 9.227], [1.372, 5.433, 5.28], [4.016, 4.548, 5.161], [2.956, 5.472, 7.374], [5.168, 4.098, 7.448], [2.117, 0.875, 7.778], [8.152, 1.704, 12.744], [3.246, 7.139, 5.341], [9.157, 5.873, 8.406], [3.304, 2.4, 14.473], [4.309, 7.456, 23.839], [0.002, 1.891, 16.609], [0.812, 10.271, 23.794], [5.908, 10.182, 19.604], [4.408, 9.044, 20.266], [0.811, 3.651, 22.304], [4.312, 8.902, 22.317], [9.573, 3.849, 18.084], [6.063, 5.066, 21.822], [2.58, 5.232, 19.634], [8.07, 6.611, 19.464], [3.624, 7.382, 15.549], [4.31, 3.65, 22.306], [3.93, 0.76, 19.175], [2.51, 2.86, 17.807], [6.063, 10.316, 21.832], [0.81, 5.016, 23.779], [7.808, 10.27, 23.793], [7.813, 5.017, 23.779], [2.561, 5.065, 21.823], [7.917, 4.022, 20.227], [5.931, 1.644, 13.924], [2.548, 9.769, 19.574], [7.808, 2.212, 23.835], [7.912, 5.77, 15.983], [7.808, 7.457, 23.837], [1.714, 0.414, 14.634], [6.06, 6.312, 23.409], [9.713, 5.46, 19.497], [4.309, 2.21, 23.837], [0.811, 8.904, 22.319], [9.127, 0.567, 16.207], [5.809, 0.657, 16.119], [2.561, 2.536, 22.022], [9.561, 7.79, 22.027], [7.811, 8.904, 22.318], [9.559, 10.316, 21.837], [4.468, 2.56, 18.632], [6.06, 7.789, 22.026], [2.56, 10.317, 21.834], [9.56, 6.311, 23.409], [9.559, 1.069, 23.418], [2.56, 6.312, 23.409], [0.734, 8.957, 20.251], [7.793, 2.774, 18.711], [0.811, 2.213, 23.833], [9.672, 10.035, 19.572], [6.06, 1.065, 23.416], [9.231, 1.453, 19.235], [3.934, 7.181, 17.434], [6.245, 4.036, 18.084], [4.203, 3.84, 20.14], [0.868, 3.681, 20.047], [4.676, 4.7, 15.012], [6.263, 1.662, 19.386], [9.56, 2.537, 22.023], [4.315, 10.268, 23.791], [9.202, 9.602, 17.574], [4.312, 5.016, 23.779], [2.775, 8.648, 18.052], [0.96, 6.284, 19.853], [7.59, 1.888, 16.749], [6.482, 8.138, 11.564], [9.561, 5.065, 21.821], [6.059, 2.537, 22.022], [7.809, 3.652, 22.304], [2.561, 7.791, 22.027], [4.897, 2.399, 16.65], [3.06, 3.804, 15.936], [2.56, 1.067, 23.416], [7.769, 9.386, 20.09], [0.811, 7.457, 23.838], [5.892, 7.02, 17.779], [2.523, 6.739, 11.703], [1.058, 0.55, 19.034], [4.017, 6.52, 19.672], [3.8, 6.35, 13.772], [0.72, 7.817, 11.874], [7.388, 10.466, 14.959], [3.175, 5.281, 17.583], [5.173, 3.02, 12.275], [9.926, 6.348, 17.633], [0.049, 2.211, 13.38], [8.594, 3.509, 14.659], [9.948, 4.809, 16.078], [9.772, 10.397, 14.394], [6.066, 5.69, 19.631], [6.611, 4.071, 15.824], [9.179, 4.235, 12.186], [5.329, 7.395, 12.794], [8.023, 7.446, 17.427], [6.102, 9.923, 17.624], [0.61, 2.381, 18.486]]}, "structure_after_r2SCAN": {"cell_angstrom": [10.5, 10.5, 29.0], "elements": "O Si Si O Si Si O O O O O O O O Si Si O Si O O Si O Si O O O O O O O O O Si Si Si Si O Si O O O O O O O O O Si Si Si O O Si O Si Si Si O O Si O Si O O O O O O O O Si O O O O Hf O Hf Hf O O Hf O O Hf O O O O O O O O O Hf O O O O Hf Hf O Hf Hf Hf O O Hf O Hf O O Hf Hf Hf O Hf O Hf Hf O Hf O O O O O O O O O O O O Hf O O Hf O O Hf Hf O O O O O O Dy Sn O O Dy O O O Dy O Dy Dy O O Dy O Sn", "tags": "001111010100100111101010100001111000001110011111100001000101111000001001212112212111211222221112121212211222212222211212111111122121111222211212111111111111111111111", "positions_angstrom": [[3.792, 8.636, 7.548], [7.759, 6.128, 5.816], [9.429, 1.274, 9.352], [4.528, 10.526, 15.268], [0.056, 8.755, 8.853], [1.444, 2.935, 10.456], [2.529, 9.743, 5.619], [3.949, 5.266, 9.734], [0.84, 8.974, 7.423], [9.577, 7.438, 8.782], [9.82, 1.981, 7.951], [0.315, 0.647, 5.931], [1.102, 8.424, 10.032], [5.934, 2.507, 5.525], [5.158, 8.145, 8.29], [3.657, 0.905, 14.248], [8.121, 6.734, 11.501], [3.168, 1.307, 8.874], [2.518, 2.749, 9.256], [5.305, 6.587, 7.907], [7.53, 0.589, 13.347], [7.894, 6.068, 7.426], [2.957, 5.281, 11.029], [7.062, 10.428, 5.479], [3.819, 4.606, 12.21], [6.581, 5.103, 5.367], [7.075, 1.338, 7.677], [5.059, 8.904, 5.242], [7.426, 7.683, 5.406], [5.474, 8.372, 9.866], [3.863, 0.412, 12.677], [5.557, 2.119, 10.396], [8.218, 5.105, 11.268], [0.003, 4.905, 5.954], [1.467, 10.311, 6.704], [2.9, 5.617, 5.748], [6.392, 8.9, 7.547], [5.436, 4.038, 5.833], [1.929, 4.687, 15.073], [1.264, 10.505, 12.305], [7.32, 9.894, 12.305], [0.161, 3.307, 5.801], [8.515, 2.015, 5.628], [6.887, 4.388, 11.789], [2.298, 2.242, 11.688], [7.869, 1.418, 9.834], [10.526, 2.119, 10.329], [9.358, 3.039, 13.107], [6.25, 1.57, 9.069], [7.073, 1.446, 6.059], [10.377, 5.223, 7.553], [4.625, 1.343, 8.257], [3.629, 8.592, 5.913], [8.707, 5.004, 9.692], [6.535, 8.962, 5.908], [9.963, 1.967, 6.331], [4.356, 5.309, 8.172], [1.509, 4.54, 10.74], [9.2, 5.596, 5.233], [0.813, 0.827, 13.695], [3.026, 0.26, 10.147], [2.634, 0.657, 11.64], [9.776, 10.162, 9.257], [1.372, 5.433, 5.28], [4.016, 4.548, 5.161], [2.956, 5.472, 7.374], [5.168, 4.098, 7.448], [2.117, 0.875, 7.778], [8.537, 1.698, 12.716], [3.246, 7.139, 5.341], [9.157, 5.873, 8.406], [3.861, 2.502, 14.245], [4.731, 7.525, 23.617], [0.362, 2.079, 16.441], [1.233, 10.339, 23.572], [6.325, 10.295, 19.431], [4.843, 9.128, 20.022], [1.233, 3.719, 22.082], [4.733, 8.971, 22.095], [9.97, 3.966, 17.934], [6.485, 5.134, 21.601], [2.947, 5.203, 19.319], [8.433, 6.676, 19.268], [3.813, 7.46, 15.383], [4.732, 3.718, 22.085], [4.384, 0.81, 18.841], [2.874, 3.058, 17.769], [6.485, 10.384, 21.611], [1.232, 5.085, 23.557], [8.23, 10.338, 23.572], [8.235, 5.086, 23.558], [2.983, 5.133, 21.602], [8.346, 4.09, 20.021], [6.294, 1.555, 13.838], [2.974, 9.854, 19.38], [8.23, 2.281, 23.613], [8.579, 5.915, 16.285], [8.23, 7.526, 23.616], [2.107, 0.728, 14.636], [6.482, 6.381, 23.187], [9.994, 5.46, 19.413], [4.73, 2.279, 23.616], [1.233, 8.972, 22.098], [9.47, 0.645, 16.213], [6.199, 0.755, 15.94], [2.983, 2.604, 21.8], [9.983, 7.858, 21.806], [8.232, 8.972, 22.096], [9.981, 10.385, 21.616], [4.876, 2.654, 18.446], [6.482, 7.858, 21.804], [2.982, 10.385, 21.613], [9.982, 6.379, 23.188], [9.981, 1.137, 23.196], [2.982, 6.38, 23.187], [1.164, 8.984, 20.012], [8.168, 2.877, 18.506], [1.232, 2.281, 23.612], [10.128, 10.119, 19.451], [6.482, 1.133, 23.194], [9.587, 1.478, 18.826], [4.221, 7.295, 17.231], [6.646, 4.171, 17.912], [4.659, 3.946, 19.919], [1.235, 3.774, 19.911], [5.109, 4.846, 14.848], [6.662, 1.776, 19.202], [9.981, 2.606, 21.802], [4.736, 10.337, 23.569], [9.71, 9.623, 17.472], [4.733, 5.084, 23.558], [3.111, 8.805, 17.823], [1.262, 6.258, 19.045], [7.935, 2.071, 16.531], [6.726, 8.185, 11.44], [9.983, 5.133, 21.6], [6.48, 2.605, 21.801], [8.231, 3.72, 22.083], [2.983, 7.859, 21.805], [5.312, 2.56, 16.449], [3.551, 3.917, 15.746], [2.982, 1.136, 23.195], [8.184, 9.411, 19.815], [1.232, 7.525, 23.616], [6.195, 7.163, 17.558], [2.622, 6.744, 11.703], [1.46, 0.713, 19.034], [4.292, 6.594, 19.434], [4.055, 6.456, 13.595], [0.798, 7.795, 11.876], [7.804, 10.468, 14.893], [3.685, 5.306, 17.34], [5.315, 3.032, 12.296], [9.936, 6.368, 17.067], [0.327, 2.39, 13.472], [8.824, 3.731, 14.499], [10.455, 4.524, 15.764], [10.202, 10.52, 14.492], [6.349, 5.796, 19.46], [6.95, 4.178, 15.733], [9.436, 4.274, 12.062], [5.609, 7.55, 12.762], [8.192, 7.902, 17.482], [6.729, 9.984, 17.435], [0.985, 2.481, 18.355]]}, "notes_on_the_results": {"known_limit": "Where our DFT code holds a lanthanide's 4f shell in the core, it uses pslibrary's PAW files with an added f projector. That projector was set by agreement with VASP, so a repeat in VASP isn't wholly independent. "}, "run_times": ["melt and quench of 2 cells with the learned potential PET-MAD, 64 runs (165 atoms): 2,145 to 5,283 s each on 4 vCPUs (AMD EPYC, Intel Xeon).", "r²SCAN relaxation in our DFT code, 126 runs (165 atoms): 118 to 1,327 s each on 16 vCPUs (AMD EPYC, Intel Xeon).", "HSE06 single point in our DFT code, 4 runs (165 atoms): 868 to 1,175 s each on 16 vCPUs (AMD EPYC, Intel Xeon)."]}